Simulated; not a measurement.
{"formula": "AgAsSe2", "space_group": "R-3m", "property": "orbital make-up of the electronic states", "method": {"name": "r²SCAN, with Löwdin's projections of the states", "program": "our DFT code", "known_error": "In our tests on 61 crystals, our DFT code and VASP agreed within 0.05 eV on a centre and 1 point on a share nine times in ten, but another choice of orbitals often changes a share by 10 to 60% of itself, and typically moves a centre by 0.1 eV, or by 0.3 for an early metal's d and 0.7 for a metal's p."}, "notes": ["Our DFT code projects the states on free atoms' orbitals, made orthogonal by Löwdin's method, and our own script averages over energy, so counts and shares are approximate.", "A shell's centre is the mean energy of the middle 80% of its filled states, over all its element's atoms, and its marks are the means around their 10% and 90% points. Its count includes its share of the bonds, so a formally empty shell has one too.", "Energies are from the valence-band top, and states are counted down to −12 eV, or −17 for As 4s, As 4p and Se 4p. A shell may have gaps between its marks, so its centre is a mean and needn't be a level. Weight in a distant band can pull a mark far out, and the centre too.", "The shares of the highest filled and the lowest empty state are means over any states that are degenerate with them. Those within 0.3 eV can differ, since a flatter band nearby can outweigh that state.", "The rest of the states lies in shells that aren't named, such as most elements' outer s, or in no orbital, as between the atoms. Most metals' empty p shells aren't projected on, so their neighbours' counts and shares take in part of that weight.", "These states are calculated without spin–orbit coupling, which would split Se 4p.", "The remaining notes are on the crystal's structure and ground state.", "A real form can lie above another if it is made at high pressure or temperature. DFT can also misrank two forms, as r²SCAN puts rutile above anatase, and hcp Co above bcc.", "r²SCAN puts Cu's and Ag's filled d levels too high, so such a compound's gap is typically 0.6 to 1.1 eV too narrow, and can close."], "caution": "The crystal's structure or ground state is in some doubt; see the notes after the results.", "values": {"filled_shells": {"Ag 4d": {"electrons_per_atom": 9.8, "centre_eV": -4.07, "lower_mark_eV": -5.0, "upper_mark_eV": -2.7}, "As 4s": {"electrons_per_atom": 1.9, "centre_eV": -10.62, "lower_mark_eV": -14.8, "upper_mark_eV": -2.4}, "As 4p": {"electrons_per_atom": 2.7, "centre_eV": null, "lower_mark_eV": null, "upper_mark_eV": -2.0}, "Se 4p": {"electrons_per_atom": 4.5, "centre_eV": -3.41, "lower_mark_eV": -6.5, "upper_mark_eV": -1.0}}, "shares_within_0.3_eV_of_the_valence_band_top_percent": {"Se 4p": 71, "Ag 4d": 13, "As 4s": 12, "As 4p": 2, "the rest": 2}, "shares_within_0.3_eV_of_the_conduction_band_bottom_percent": {"As 4p": 51, "Se 4p": 11, "the rest": 37}, "shares_of_the_highest_filled_state_percent": {"Se 4p": 72, "Ag 4d": 14, "As 4s": 12, "the rest": 1}, "shares_of_the_lowest_empty_state_percent": {"As 4p": 61, "Se 4p": 3, "the rest": 36}}, "structure": {"cell": {"a": 3.893, "c": 19.609}, "sites": [["Ag", "3a", 0, 0, 0], ["As", "3b", 0, 0, 0.5], ["Se", "6c", 0, 0, 0.2455]], "relaxed_in": "r²SCAN", "starting_structure": "a measured one from the Crystallography Open Database"}, "ground_state": {"method": "r²SCAN", "program": "our DFT code", "energy_above_hull_meV_per_atom": 69, "magnetic_order": "none"}, "notes_on_the_results": {"notes": ["Part of As 4p lies far down, among the s bands, which pull its lower mark down to −11.0 eV, and can pull its centre too, which comes out at −4.70 eV, so neither is given as a value.", "The remaining notes are on the crystal's structure and ground state.", "The crystal lies 69 meV per atom above another structure of this formula, one built by analogy with a form of AgAsS₂, in space group R-3."]}, "run_times": {"this_property": ["Our DFT code, r²SCAN single point with density of states (4 atoms, 9×9×9 k-mesh, 17×17×17 k-mesh for the density of states): 22 s on 4 vCPUs (AMD EPYC)."]}}